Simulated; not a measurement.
{"formula": "Y2Au4InAl3", "space_group": "P-4m2", "property": "relaxed structure and formation energy", "method": {"name": "r²SCAN", "program": "our DFT code", "known_error": "On alloys and other crystals with few anions or none in our tests, it missed measured formation enthalpies by 0.05 eV per atom and volumes by 1.5% on average. Its competing phases and elements may have used any of our builds. Put on one zero, their energies agreed within 0.13 meV per atom in nine of ten, but about one magnetic run in fifty ended in another state."}, "notes": ["A learned potential took the relaxation's first steps, and DFT finished it. No distortion of lower symmetry was looked for, except any that an order of spins or orbitals brings, so the crystal may be unstable against one.", "The values with spin–orbit coupling rest on a further run, with no atom moved. All the others leave it out. In our tests on six compounds, our DFT code and VASP differed by 0.01 eV per atom on average in the coupling's effect on the formation energy.", "The hull is built from a list of measured and predicted phases of these elements, in the same method. Most of those were relaxed by a learned potential and then loosely by DFT, which in a few left the potential's cell as it was.", "In our tests the cohesive energies of 22 transition metals missed by 0.4 eV per atom on average, and a compound carries its elements' errors in proportion.", "The states at the Fermi level are averaged over about 0.1 eV.", "A label such as Au1 counts that element's sites, in the structure's order.", "Our list of phases has no other structure of this formula, so none was compared."], "values": {"formation_energy_eV_per_atom": -0.721, "energy_above_hull_meV_per_atom": 34, "cohesive_energy_eV_per_atom": 4.23, "band_gap_eV": 0.0, "states_at_fermi_level_per_eV_per_atom": 0.45, "unenhanced_sommerfeld_coefficient_mJ_per_K2_per_mol_of_atoms": 1.07, "density_g_per_cm3": 9.5, "volume_Å3_per_atom": 20.3, "magnetic_order": "none", "formation_energy_with_spin_orbit_eV_per_atom": -0.751, "band_gap_with_spin_orbit_eV": 0.0, "states_at_fermi_level_with_spin_orbit_per_eV_per_atom": 0.45, "dimensions_of_bonding": 3, "is_polar": false, "nearest_neighbours_Å": {"Au–Al": 2.44, "Au–In": 2.7, "Y–Au": 3.29}, "neighbours": {"Y": "8 Au (4 at 3.29 and 4 at 3.39 Å), 6 Al (4 at 3.31 and 2 at 3.54 Å) and 2 In at 3.54 Å", "Au1 and Au2": "4 Al at 2.56 Å, 4 Au at 3.06 Å and 4 Y at 3.39 Å [distorted cuboctahedron]", "Au3": "3 Al (1 at 2.44 and 2 at 2.70 Å), 2 In at 2.70 Å and 4 Y at 3.29 Å", "In": "4 Au at 2.70 Å, 4 Al at 3.06 Å and 4 Y at 3.54 Å [distorted cuboctahedron]", "Al1": "4 Au at 2.70 Å, 4 In at 3.06 Å and 4 Y at 3.54 Å [distorted cuboctahedron]", "Al2": "5 Au (1 at 2.44 and 4 at 2.56 Å) and 4 Y at 3.31 Å"}, "lowest_mixture_of_other_formulas": [{"formula": "YAu2Al2", "space_group": "P4/nmm", "share_of_atoms": 0.75, "formation_energy_eV_per_atom": -0.786, "structure_is_by_analogy": true}, {"formula": "YAu2In", "space_group": "Fm-3m", "share_of_atoms": 0.1, "formation_energy_eV_per_atom": -0.774, "structure_is_from": "the Materials Project"}, {"formula": "AuIn2", "space_group": "Fm-3m", "share_of_atoms": 0.075, "formation_energy_eV_per_atom": -0.312, "structure_is_from": "the Materials Project"}, {"formula": "YAuIn", "space_group": "P-62m", "share_of_atoms": 0.075, "formation_energy_eV_per_atom": -0.868, "structure_is_from": "the Materials Project"}], "energy_above_that_mixture_meV_per_atom": 34}, "structure": {"cell": {"a": 4.333, "c": 10.812}, "sites": [["Y", "2g", 0, 0.5, 0.2411], ["Au", "1a", 0, 0, 0], ["Au", "1b", 0.5, 0.5, 0], ["Au", "2g", 0, 0.5, 0.6491], ["In", "1c", 0.5, 0.5, 0.5], ["Al", "1d", 0, 0, 0.5], ["Al", "2g", 0, 0.5, 0.8745]], "relaxed_in": "r²SCAN", "before_relaxation": {"source": "a calculated one from the Alexandria database", "space_group": "P-4m2", "cell": {"a": 4.353, "c": 10.929}, "sites": [["Y", "2g", 0, 0.5, 0.2405], ["Au", "1a", 0, 0, 0], ["Au", "1b", 0.5, 0.5, 0], ["Au", "2g", 0, 0.5, 0.6495], ["In", "1c", 0.5, 0.5, 0.5], ["Al", "1d", 0, 0, 0.5], ["Al", "2g", 0, 0.5, 0.8736]]}}, "notes_on_the_results": {"notes": ["The formation energy is relative to hcp Y (ferromagnetic in r²SCAN, unlike the real metal; the moments lower that metal by about 40 meV per Y atom), fcc Au, tetragonal In and fcc Al.", "No lower state came from starting with parallel or opposed spins."]}, "run_times": {"relaxation_and_ground_state": ["The learned potential PET-MAD, first guess at the structure, which DFT may not use (10 atoms): 17 s on 4 vCPUs (AMD EPYC).", "Our DFT code, r²SCAN single point, 8 runs (10 atoms): from 10 s (192 k-points, light settings) to 34 s (192 k-points, spin-polarised, light settings) on 4 vCPUs (AMD EPYC), summing to 2.8 min.", "Our DFT code, r²SCAN single point, 4 runs (20 atoms, spin-polarised, light settings): from 11 s (98 k-points) to 32 s (96 k-points) on 16 vCPUs (AMD EPYC), summing to 93 s.", "Our DFT code, r²SCAN relaxation, 2 runs (10 atoms): 14 s (196 k-points, 5 steps) and 18 s (432 k-points, 4 steps) on 16 vCPUs (AMD EPYC).", "Our DFT code, r²SCAN single point with band energies (10 atoms, 256 k-points, bands at 121 k-points): 16 s on 16 vCPUs (AMD EPYC).", "Our DFT code, r²SCAN single point with density of states (10 atoms, 147 k-points, 1,176-point k-mesh for the density of states): 13 s on 16 vCPUs (AMD EPYC).", "Our DFT code, r²SCAN+SOC single point with density of states (10 atoms, 147 k-points, 1,176-point k-mesh for the density of states): 37 s on 16 vCPUs (AMD EPYC).", "Together these used 63 vCPU-minutes."]}}